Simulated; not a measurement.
{"step": "cyclo[C(CH2CH3)(O)CHCCHCH]* → cyclo[C(CH2CH3)(O)CHCCCH]* + H*", "face": "Ir(100)", "about": "Part of a network of reactions for the thermal atomic layer deposition of Ir on itself. The slab was cut from the crystal at rev-vdW-DF2's lattice (a = 3.859 Å), and is 7.7 Å thick, with its lowest 60% of atoms held. In rev-vdW-DF2 its surface energy is 22% above that of the lowest face that was tried, (111). In rev-vdW-DF2's tests of this slab with Cl, CO and an adatom, a finer k-mesh than the energies' moved an energy of adsorption by up to 0.009 eV (0.5%), a wider cell (where the site was the same) by 0.02 eV (0.9%), and more held layers by 0.06 eV (3.3%), where the percentages are of those energies' mean size. This face is as it was cut. A real clean Ir(100) takes on a denser, nearly hexagonal top layer, which many adsorbates undo, and which wasn't calculated.", "method": "Plane-wave PAW DFT in our DFT code. rev-vdW-DF2 made the structures and vibrations, from starts that learned potentials proposed, and r²SCAN+rVV10, optB88-vdW and RPBE are single points on those structures. optB88-vdW is close kin to rev-vdW-DF2, so their agreement shows little, and RPBE has no dispersion, so it binds large fragments too weakly. A star marks what is adsorbed. Each fragment is alone in its cell on a clean face, where a film that grows is crowded and rough. Energies are electronic, with no zero-point energy unless they say so. The slab is Ir80, with its lowest 48 atoms held, in a cell of 1.19 nm² by 27.5 Å, with a dipole correction. Its k-mesh is 2×2 shifted for structures and 3×3 shifted for energies, which are extrapolated from a Gaussian smearing of 0.2 eV. Each energy had a search for lower electronic states. rev-vdW-DF2's also tested for a magnet, and the other methods have spin only where it found one. Wavenumbers are with the slab held still, so by the reduced mass the stretch of a bond to one of its atoms is too low, by up to about half where that atom is much the lighter. Reactants and products are each at their lowest found, and apart, from runs that aren't among those timed here. Atoms count as bonded within 1.22 times the sum of their covalent radii plus 0.1 Å, and hollows of different stacking aren't told apart.", "search": "The learned potential PET-MAD began 18 scans and 40 guesses with the bonds half made, and refined the lowest, which it also tried at 24 other places. Another learned potential climbed from 32 copies of the lowest tops. DFT tried 3 of the lowest paths, and a lower one may exist. Moves between sites and conformers are taken to be faster than the step. One calculator jumped between all these structures, which is the likely cause of any warning on its trajectory's energy.", "known_errors": ["Against 15 barriers of small molecules on Ru, Rh, Ir and NiAl, derived from measurements (three are those of functionals that match molecular beams, one of them RPBE), the mean absolute error was 0.41 eV (46% of the mean size) in rev-vdW-DF2, 0.50 (55%) in r²SCAN+rVV10, 0.35 (39%) in optB88-vdW and 0.16 (18%) in RPBE. On average rev-vdW-DF2 put the 7 from the gas 0.56 eV (77%) too low, the 5 splittings on the surface 0.29 eV (31%) too low and the 3 recombinations 0.28 eV (22%) too high. In rev-vdW-DF2, 29 differences between them of over 0.2 eV (0.87 on average) were 58% off, and 86% had the right sign. So rev-vdW-DF2 missed our pass mark (0.2 eV and 25%, with differences under 50% off and 85% right in sign). RPBE met it. Trends between faces are barely tested. No measured case had a halogen, a precursor or a large ligand, or was on Mo or a silicide.", "A random 162 steps were searched again on PET-MAD alone, about three times as hard and from another seed. In rev-vdW-DF2 its top was over 0.1 eV lower (about 14% of a typical barrier) in 24, and that much higher in 11. Only 10 of the lower ones were converged saddles that lead to the products, and those were at most 0.5 eV lower.", "As a test of the program alone, VASP made r²SCAN+rVV10 single points on the same structures for 1099 steps of smaller fragments without spin. Its barriers differed from our DFT code's by a mean 0.004 eV (0.6% of their mean size), and by at most 0.03."], "outcome": "The top is a saddle that was converged on DFT's forces, with a negative curvature along its mode. DFT relaxations from its two sides gave the structures before and after it. Those could stop at 0.05 eV/Å, so either may be a shelf and no true minimum.", "top_above_the_reactants_eV": {"rev-vdW-DF2": 0.49, "r²SCAN+rVV10": 0.49, "optB88-vdW": 0.54, "RPBE": 0.51, "range": "0.05 eV, 10% of their mean size (0.05 eV without RPBE)"}, "reaction_energy_eV": {"rev-vdW-DF2": -0.08, "r²SCAN+rVV10": -0.14, "optB88-vdW": -0.04, "RPBE": -0.05, "range": "0.10 eV, of values near zero (0.10 eV without RPBE)", "signs": "agree"}, "rates": {"about": "By transition-state theory, at kT/h over the highest in free energy of the top and the two sides, with no tunnelling, diffusion or count of equivalent paths. Where two fragments meet, a constant is per site, and is to be multiplied by both coverages. The adsorbate's atoms vibrate harmonically on a rigid slab, with imaginary modes and those under 50 cm⁻¹ raised to that, which understates the entropy of what is loosely bound.", "°C": [200, 300, 400], "forward": {"rev-vdW-DF2_zero_point_change_to_the_top_eV": -0.14, "rev-vdW-DF2_prefactor_over_the_top_at_300_°C_per_s": "1.0e+13", "log10_rate_constant_per_s": {"rev-vdW-DF2": [9.2, 9.9, 10.4], "r²SCAN+rVV10": [9.2, 9.9, 10.4], "optB88-vdW": [8.6, 9.4, 10.0], "RPBE": [8.9, 9.7, 10.2], "range": [0.6, 0.5, 0.4], "range_without_RPBE": [0.6, 0.5, 0.4]}}, "backward": {"rev-vdW-DF2_zero_point_change_to_the_top_eV": -0.01, "rev-vdW-DF2_prefactor_over_the_top_at_300_°C_per_s": "9.4e+12", "log10_rate_constant_per_s": {"rev-vdW-DF2": [7.0, 8.0, 8.8], "r²SCAN+rVV10": [6.4, 7.6, 8.4], "optB88-vdW": [6.9, 8.0, 8.8], "RPBE": [7.0, 8.1, 8.9], "range": [0.6, 0.5, 0.5], "range_without_RPBE": [0.6, 0.4, 0.4]}}}, "in_rev-vdW-DF2": {"apart": {"cyclo[C(CH2CH3)(O)CHCCHCH]*": "O to 2 Ir; C to 1 Ir (×2); C to 2 Ir (×2)", "cyclo[C(CH2CH3)(O)CHCCCH]*": "O to 2 Ir; C to 1 Ir (×2); C to 2 Ir (×2)", "H*": "H to 2 Ir"}, "along_the_path": {"before": {"eV_against_the_top_on_the_structures_mesh": -0.47, "parting_C13–H14_Å": 1.11, "bonded": "O to 2 Ir; C to 1 Ir (×2); C to 2 Ir (×2)"}, "top": {"eV_against_the_top_on_the_structures_mesh": 0.0, "parting_C13–H14_Å": 1.57, "bonded": "O to 2 Ir; C to 1 Ir (×2); C to 2 Ir (×2); H to 1 Ir"}, "after": {"eV_against_the_top_on_the_structures_mesh": -0.57, "parting_C13–H14_Å": 2.94, "bonded": "O to 2 Ir; C to 1 Ir (×2); C to 2 Ir (×2); H to 2 Ir"}}, "at_the_top": {"bonds_to_the_slab_Å": {"O9–Ir(s)": [2.18, 2.19], "C10–Ir(s)": [2.09], "C12–Ir(s)": [2.07, 2.16], "C13–Ir(s)": [2.12, 2.13], "H14–Ir(s)": [1.66], "C15–Ir(s)": [2.09]}, "own_bonds_Å": {"C1–C5": 1.53, "C5–C8": 1.53, "C8–O9": 1.51, "C8–C10": 1.55, "C10–C12": 1.47, "C12–C13": 1.47, "C8–C15": 1.55, "C13–C15": 1.46}, "bader_charge_e": -0.83, "bader_charges_e": {"C1": 0.03, "C5": 0.06, "C8": 0.39, "O9": -0.87, "C10": -0.1, "C12": -0.22, "C13": -0.21, "C15": -0.1}, "work_function_eV": {"clean": 5.81, "with_it": 4.94}, "d_band_centre_of_the_bonded_atoms_when_clean_eV": -2.02, "largest_move_of_a_slab_atom_Å": 0.23, "wavenumbers_cm-1": "867i 78 94 145 192 225 261 293 312 369 446 457 464 506 525 561 623 641 701 771 777 792 856 865 937 978 989 1055 1070 1078 1122 1189 1206 1245 1267 1314 1365 1416 1448 1453 1896 2920 2951 2960 3014 3031 3062 3079", "structure_Å": "C1 0.00 0.00 4.35; H2 0.03 0.93 3.77; H3 -0.11 0.26 5.42; H4 0.97 -0.51 4.24; C5 -1.16 -0.88 3.91; H6 -1.20 -1.81 4.51; H7 -2.12 -0.36 4.08; C8 -1.13 -1.29 2.44; O9 -1.13 0.02 1.68; C10 -2.32 -2.20 2.05; H11 -3.26 -2.09 2.60; C12 -1.85 -3.47 1.49; C13 -0.39 -3.44 1.50; H14 0.36 -4.78 1.86; C15 0.09 -2.18 2.07; H16 1.03 -2.07 2.62; Ir(s) -2.52 0.55 0.09; Ir(s) 0.28 0.54 0.09; Ir(s) -2.55 -2.11 -0.03; Ir(s) -2.51 -4.88 0.14; Ir(s) 0.33 -4.96 0.20; Ir(s) 0.31 -2.11 -0.01"}}, "run_times": ["a search for a fragment's poses with the learned potential PET-MAD (96 atoms): 916 s on 16 vCPUs (Intel Xeon).", "a search for a step's saddles with the learned potential PET-MAD (96 atoms): 413 s on 16 vCPUs (AMD EPYC).", "rev-vdW-DF2 search for a saddle and its ends in our DFT code, with the learned potential PET-MAD choosing the steps, 2 runs (96 atoms): 533 to 1,051 s each on 16 vCPUs (AMD EPYC, Intel Xeon).", "rev-vdW-DF2 relaxation of a slab in our DFT code (80 atoms): 58 s on 16 vCPUs (Intel Xeon).", "rev-vdW-DF2 single point on a slab in our DFT code, with a search for lower electronic states, 3 runs (80 to 96 atoms): 70 to 1,836 s each on 16 vCPUs (AMD EPYC, Intel Xeon).", "r²SCAN+rVV10 single point on a slab in our DFT code, with a search for lower electronic states, 2 runs (80 to 96 atoms): 261 to 1,078 s each on 16 vCPUs (AMD EPYC, Intel Xeon).", "optB88-vdW single point on a slab in our DFT code, with a search for lower electronic states, 2 runs (80 to 96 atoms): 65 to 250 s each on 16 vCPUs (AMD EPYC, Intel Xeon).", "RPBE single point on a slab in our DFT code, with a search for lower electronic states, 2 runs (80 to 96 atoms): 49 to 120 s each on 16 vCPUs (AMD EPYC).", "searches for saddles and their ends with a learned potential, and not DFT (96 atoms): 16 s on one shared H100.", "rev-vdW-DF2 force constants of an adsorbate by finite differences in our DFT code, 3 runs (96 atoms): 843 to 1,460 s each on 16 vCPUs (Intel Xeon)."]}